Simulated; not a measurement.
{"material": "amorphous Hf₈₀Ba₂₀ oxide", "nominal_atomic_percent": {"Ba": 7.14, "Hf": 28.57, "O": 64.29}, "how_its_cells_were_made": "The learned potential PET-MAD-S 1.6 cooled 6 melts of about 98 atoms (starting temperature 4200 to 4500 K) at 93 to 99 K/ps, with its pressure corrected to DFT's, to 45% of their starting temperature, and then to 300 K in a few ps. VASP, in r²SCAN+rVV10 without spin, then relaxed each glass's atoms and volume at 0 K. Springs kept the hot anions from pairing. So fast a quench leaves more disorder than a real glass has, and the composition may really crystallise or unmix.", "cell": "Number 4 of 6. One cell's values scatter about the glass's.", "atoms_in_the_cell": {"Ba": 7, "Hf": 28, "O": 63}, "structure": {"method": "A learned potential's quench, last relaxed in r²SCAN+rVV10 by our DFT code.", "cubic_cell_side_angstrom": 11.165, "positions_angstrom": {"Ba": [[5.11, 9.91, 4.22], [9.88, 5.47, 0.29], [9.85, 2.59, 3.24], [4.8, 2.29, 6.7], [6.53, 6.2, 8.56], [7.96, 7.95, 1.92], [9.34, 10.19, 5.48]], "Hf": [[1.85, 8.31, 4.84], [7.6, 0.22, 1.46], [7.33, 7.1, 5.29], [8.96, 9.79, 9.67], [1.53, 0.88, 8.56], [0.22, 3.74, 9.25], [10.44, 6.32, 4.11], [1.75, 0.7, 4.71], [5.81, 4.78, 3.72], [10.75, 10.42, 2.25], [1.22, 7.66, 1.85], [4.54, 7.09, 2.13], [0.98, 8.88, 9.98], [7.79, 2.6, 9.51], [2.87, 6.15, 10.42], [5.89, 4.47, 0.39], [8.68, 4.41, 6.22], [3.63, 9.09, 7.97], [2.65, 2.85, 0.11], [5.55, 8.87, 10.63], [10.27, 1.16, 10.93], [10.55, 6.85, 7.59], [6.47, 10.47, 7.32], [0.64, 3.26, 6.23], [2.03, 4.51, 3.5], [4.58, 1.96, 2.65], [2.59, 5.83, 7.14], [5.0, 0.87, 10.15]], "O": [[9.72, 3.05, 10.27], [6.08, 0.64, 2.65], [11.16, 2.15, 7.97], [10.33, 8.31, 9.09], [2.92, 8.12, 9.81], [4.23, 10.24, 9.86], [11.09, 0.29, 4.03], [3.16, 7.7, 6.41], [10.75, 5.17, 6.09], [6.85, 0.31, 5.77], [6.44, 10.77, 11.08], [1.6, 4.13, 7.85], [0.57, 9.03, 3.36], [11.08, 10.81, 9.71], [2.76, 3.22, 2.08], [3.99, 5.43, 3.37], [7.5, 4.7, 10.45], [6.7, 8.73, 6.07], [7.58, 8.43, 10.39], [10.43, 7.11, 2.16], [8.65, 0.74, 9.69], [4.44, 10.57, 6.97], [6.59, 5.1, 5.66], [1.97, 1.5, 6.58], [1.87, 10.05, 8.41], [8.34, 9.94, 7.86], [10.19, 5.26, 8.79], [8.91, 7.77, 4.32], [2.78, 6.4, 1.3], [5.51, 8.55, 8.54], [5.49, 8.78, 1.54], [3.42, 0.7, 3.7], [3.9, 5.67, 8.53], [8.73, 10.46, 2.91], [0.07, 7.7, 5.8], [7.65, 3.56, 7.77], [1.0, 1.97, 10.34], [3.28, 1.7, 9.26], [1.36, 6.52, 3.79], [8.72, 5.1, 4.24], [8.59, 6.46, 6.89], [5.94, 7.15, 3.86], [5.98, 3.41, 2.1], [6.25, 1.05, 8.54], [0.06, 4.67, 2.91], [3.13, 8.28, 3.15], [6.3, 5.82, 1.87], [4.9, 3.09, 4.34], [1.44, 4.51, 10.67], [9.82, 2.83, 5.79], [9.37, 10.35, 0.53], [1.28, 6.79, 8.26], [0.08, 1.0, 1.51], [4.93, 6.77, 11.03], [2.06, 10.1, 5.53], [0.91, 9.44, 0.81], [3.98, 4.29, 10.87], [1.2, 2.72, 4.35], [4.01, 1.46, 0.7], [0.88, 7.08, 11.0], [2.34, 4.61, 5.52], [6.15, 2.56, 10.66], [8.6, 1.8, 1.08]]}}, "density": {"method": "The volume that VASP's r²SCAN+rVV10 gave after the learned potential's quench.", "known_error": "It was 4% from the measured density (root mean square) in 45 oxide glasses and dense films.", "g_per_cm3": 8.31}, "thermal_conductivity": {"method": "Calculated by the harmonic theory of Allen and Feldman, in r²SCAN+rVV10 without spin, by our plane-wave PAW DFT code. That relaxed the cell's atoms again at its volume, to 0.003 eV/Å, and found its force constants by perturbation theory, at 500 eV and Γ. They were interpolated to 4×4×4 wavevectors, with the long-ranged forces of the Born charges. A mode's diffusivity sums its couplings to the others by the heat flux, and we gave that sum's delta function a Gaussian's standard deviation of 1 meV, which is four spacings of the lower half of the modes. The modes have Bose–Einstein statistics, and the structure is frozen at every temperature. Anharmonicity, the long free paths of sound waves, any electrons' heat and a film's interfaces are left out.", "known_error": "It usually reads low, and it failed its check on films. For about 55 bulk oxide glasses at room temperature, it gave a median 0.8 of the measured value, and 0.65 to 1.1 for eight in ten. About a quarter of those were measured as diffusivities, which we multiplied by our own heat capacities. For 19 oxide and nitride films the median was 0.8 too, but that range was 0.5 to 1.6, and it predicted the changes between one laboratory's films no better than assuming none. In–Zn and In–Ga–Zn oxides read 0.45 to 0.75, and no oxide of Hf or Zr could be checked. Other temperatures are nearly unchecked, and the cold values can be much lower still, as Si₃N₄'s was at 100 K.", "at_300_k_w_per_m_k": 0.683, "along_x_y_and_z_at_300_k_w_per_m_k": [0.662, 0.686, 0.701], "by_temperature_w_per_m_k": {"100 K": 0.36, "150 K": 0.48, "200 K": 0.571, "250 K": 0.636, "300 K": 0.683, "400 K": 0.741, "500 K": 0.773, "600 K": 0.792}}, "dielectric_response": {"method": "Perturbation theory in r²SCAN+rVV10 by our DFT code, on a shifted 2×2×2 mesh, with the ions' part from the harmonic modes at Γ. One soft mode can dominate that part in a cell.", "known_error": "These weren't themselves checked against measurements. In 356 oxide cells both constants were a median 2% above those of a method in VASP, whose static constant erred by about 25% against measured oxides. That one was 1.6 to 1.8 times too high for five of nine films with much La or Zr, and only 0.4 to 0.6 of the four highest measured constants, those of Nb₂O₅, SrTa₂O₆, LaLuO₃ and a bismuth borate.", "electronic_dielectric_constant": 3.99, "static_dielectric_constant": 17.8, "mean_born_charges_e": {"Ba": 2.83, "Hf": 4.72, "O": -2.41}}, "run_times": ["r²SCAN+rVV10 relaxation, perturbation theory with a field and Allen–Feldman sums in our DFT code (98 atoms): 843 s on 16 vCPUs (AMD EPYC)."]}